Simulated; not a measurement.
{"formula": "Sc3Zr2Al3", "space_group": "Immm", "property": "relaxed structure and formation energy", "method": {"name": "r²SCAN", "program": "dft", "known_error": "On alloys and other crystals with few anions or none in our tests, it missed measured formation enthalpies by 0.05 eV per atom and volumes by 1.5% on average. Its competing phases and elements may have used any of our builds. Put on one zero, their energies agreed within 0.13 meV per atom in nine of ten, but about one magnetic run in fifty ended in another state."}, "notes": ["A learned potential took the relaxation's first steps, and DFT finished it. No distortion of lower symmetry was looked for, except any that an order of spins or orbitals brings, so the crystal may be unstable against one.", "The hull is built from a list of measured and predicted phases of these elements, in the same method. Most of those were relaxed by a learned potential and then loosely by DFT, which in a few left the potential's cell as it was.", "In our tests the cohesive energies of 22 transition metals missed by 0.4 eV per atom on average, and a compound carries its elements' errors in proportion.", "The states at the Fermi level are averaged over about 0.1 eV.", "A label such as Sc1 counts that element's sites, in the structure's order.", "The formation energy is relative to hcp Sc (ferromagnetic in r²SCAN, unlike the real metal; the moments lower that metal by about 40 meV per Sc atom), ω-Zr (lower in r²SCAN than its usual form) and fcc Al.", "Our list of phases has no other structure of this formula, so none was compared."], "structure": {"cell": {"a": 4.147, "b": 4.36, "c": 18.068}, "sites": [["Sc", "2a", 0, 0, 0], ["Sc", "4j", 0.5, 0, 0.3808], ["Zr", "4i", 0, 0, 0.2415], ["Al", "2c", 0.5, 0.5, 0], ["Al", "4j", 0.5, 0, 0.1245]], "relaxed_in": "r²SCAN", "before_relaxation": {"source": "a calculated one from the Alexandria database", "space_group": "Immm", "cell": {"a": 4.155, "b": 4.376, "c": 17.997}, "sites": [["Sc", "2a", 0, 0, 0], ["Sc", "4j", 0.5, 0, 0.3805], ["Zr", "4i", 0, 0, 0.2424], ["Al", "2c", 0.5, 0.5, 0], ["Al", "4j", 0.5, 0, 0.1246]]}}, "values": {"formation_energy_eV_per_atom": -0.373, "energy_above_hull_meV_per_atom": 62, "cohesive_energy_eV_per_atom": 4.65, "band_gap_eV": 0.0, "states_at_fermi_level_per_eV_per_atom": 0.77, "unenhanced_sommerfeld_coefficient_mJ_per_K2_per_mol_of_atoms": 1.81, "density_g_per_cm3": 4.05, "volume_Å3_per_atom": 20.42, "magnetic_order": "none", "dimensions_of_bonding": 3, "is_polar": false, "nearest_neighbours_Å": {"Zr–Al": 2.96, "Sc–Al": 2.99}, "neighbours": {"Sc1": "8 Al (4 at 3.01 and 4 at 3.06 Å) and 4 Sc at 3.06 Å [cuboctahedron]", "Sc2": "6 Al (2 at 2.99 and 4 at 3.01 Å), 2 Sc at 3.06 Å and 4 Zr (2 at 3.10 and 2 at 3.26 Å) [cuboctahedron]", "Zr": "4 Al (2 at 2.96 and 2 at 3.26 Å), 4 Zr at 3.02 Å and 4 Sc (2 at 3.10 and 2 at 3.26 Å) [cuboctahedron]", "Al1": "8 Sc (4 at 2.99 and 4 at 3.01 Å) and 4 Al at 3.13 Å [cuboctahedron]", "Al2": "4 Zr (2 at 2.96 and 2 at 3.26 Å), 6 Sc (4 at 3.01 and 2 at 3.06 Å) and 2 Al at 3.13 Å [cuboctahedron]"}, "lowest_mixture_of_other_formulas": [{"formula": "Sc2Al", "space_group": "P6_3/mmc", "share_of_atoms": 0.562, "formation_energy_eV_per_atom": -0.376, "structure_is_from": "the Materials Project"}, {"formula": "Zr4Al3", "space_group": "P6/mmm", "share_of_atoms": 0.438, "formation_energy_eV_per_atom": -0.512, "structure_is_from": "the Materials Project"}], "energy_above_that_mixture_meV_per_atom": 62}, "notes_on_the_results": {"notes": ["No lower state came from starting with parallel or opposed spins."]}, "run_times": {"relaxation_and_ground_state": ["The learned potential PET-MAD, first guess at the structure, which DFT may not use (8 atoms): 10 s on 4 vCPUs (AMD EPYC).", "r²SCAN single point, 15 runs (8 atoms): from 11 s (400 k-points, light settings) to 34 s (320 k-points, spin-polarised, light settings) on 4 vCPUs (AMD EPYC), summing to 4.4 min.", "r²SCAN single point, 4 runs (16 atoms, spin-polarised, light settings): from 13 s to 22 s (both of those: 200 k-points) on 16 vCPUs (AMD EPYC), summing to 71 s.", "r²SCAN relaxation (8 atoms, 243 k-points, 7 steps): 14 s on 16 vCPUs (AMD EPYC).", "r²SCAN single point with band energies (8 atoms, 320 k-points, bands at 239 k-points): 9 s on 16 vCPUs (AMD EPYC).", "Together these used 43 vCPU-minutes."]}}